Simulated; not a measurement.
{"formula": "MgCuAl2", "space_group": "Cmcm", "property": "surface energy and work function", "of": {"face": "(0 0 1)", "terminations": ["MgCu, with Al at 1.37 Å beneath it as cut", "Al, with Al at 0.78 Å beneath it as cut"]}, "method": {"name": "r²SCAN on a slab", "program": "dft", "known_error": "In our r²SCAN tests, work functions were 0.2 eV too low on average and up to 0.7 (37 faces of 16 crystals), and five elements' mean surface energies within 21% of measurement; compounds' are untested."}, "notes": ["The surface stress is rough: in our test on one face of a metal, it went from 0.8 to 1.9 N/m with the mesh and the thickness.", "The cut breaks 27.2 Mg–Al (3.00 to 3.10 Å), 16.3 Cu–Al (2.49 to 2.52 Å) and 5.4 Al–Al (2.75 Å) bonds per nm², for the two new faces together.", "The slab's two sides differ, so its energy and stress are their means, and any pair of numbers is in the order of the terminations.", "The slab is bare and stoichiometric. A learned potential (PET-OMat) chose its cut and starting positions, from which r²SCAN relaxed it, with its middle held. A reconstruction may have been missed, and no other thickness was tried."], "structure": {"cell": {"a": 3.989, "b": 9.224, "c": 7.052}, "sites": [["Mg", "4c", 0, 0.0653, 0.25], ["Cu", "4c", 0, 0.7807, 0.25], ["Al", "8f", 0, 0.3548, 0.0554]], "relaxed_in": "r²SCAN", "starting_structure": "a measured one from the Crystallography Open Database", "slab": {"atoms": 16, "thickness_A": 14.1, "surface_cell": {"a": 3.99, "b": 5.02, "gamma": 66.6}}}, "values": {"mean_surface_energy_J_per_m2": 1.45, "work_function_eV": [3.71, 4.27], "mean_tensile_surface_stress_averaged_over_directions_N_per_m": 0.6, "outer_atoms_move_out_from_slab_middle_A": [{"Mg": -0.15, "Cu": -0.15}, {"Al": -0.14}]}, "ground_state": {"method": "r²SCAN", "program": "dft", "energy_above_hull_meV_per_atom": 0, "magnetic_order": "none"}, "notes_on_the_results": {"notes": ["Another cut of this face gives 1.42 J/m²."]}, "run_times": {"this_property": ["The learned potential PET-OMat, first guess at the structure, which DFT may not use (8 atoms): 10 s on 4 vCPUs (AMD EPYC).", "The learned potential PET-OMat, screening and relaxations of candidate slabs, 4 runs (at most 112 atoms): from 29 s (1 face) to 3.5 min (14 faces) on 16 vCPUs, summing to 5.4 min.", "r²SCAN relaxation in a fixed cell, 4 runs (cell with vacuum): from 23 s (24 atoms, 60 k-points, 4 steps) to 69 s (32 atoms, 40 k-points, 5 steps) on 16 vCPUs (AMD EPYC), summing to 2.7 min.", "r²SCAN single point, 7 runs: from 11 s (8 atoms, 1,960 k-points) to 82 s (32 atoms, 88 k-points, cell with vacuum) on 16 vCPUs (AMD EPYC), summing to 4.1 min.", "r²SCAN single point (8 atoms, 1,680 k-points): 33 s on 4 vCPUs (Intel Xeon 6975P-C).", "Together these used 3.3 vCPU-hours.", "These runs were for 4 cuts of its faces together."]}}